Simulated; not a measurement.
{"formula": "Fe2CoRuP2", "space_group": "Pmc2_1", "property": "magnetic moments under pressure", "method": {"name": "r²SCAN, from cells of slightly less and more volume with the shape and atoms relaxed, at 0 K", "program": "dft", "known_error": "In our tests of r²SCAN on three strongly magnetic metals, the net moment's fall with pressure was within 12% of the measured one in two of them, but three times too small in YFe₂, and in 29 crystals whose d ln m/d ln V was 1 or more, another meta-GGA found no magnetic order in half, and typically differed by a factor of two in the rest."}, "notes": ["The remaining notes are on the crystal's structure and ground state.", "r²SCAN puts the magnetic metals Cr, Fe and Co too low in energy beside many of their compounds, so one that has been made can seem unstable, most of all where that element is among its competing phases.", "r²SCAN can give a metal moments that are too large, or that the real one lacks, and can choose the wrong order."], "caution": "Some of these results are doubtful; see the notes after them.", "structure": {"cell": {"a": 3.571, "b": 6.541, "c": 5.8}, "sites": [["Fe", "2a", 0, 0.0784, 0], ["Fe", "2b", 0.5, 0.1816, 0.3361], ["Co", "2a", 0, 0.315, 0.6204], ["Ru", "2b", 0.5, 0.4132, 0.9499], ["P", "2a", 0, 0.3689, 0.2438], ["P", "2b", 0.5, 0.1292, 0.7091]], "relaxed_in": "r²SCAN", "starting_structure": "a calculated one from the Open Quantum Materials Database"}, "values": {"log_moment_slope_with_log_volume": null, "hydrostatic_bulk_modulus_GPa": null}, "ground_state": {"method": "r²SCAN", "program": "dft", "energy_above_hull_meV_per_atom": 18, "magnetic_order": "ferromagnetic"}, "notes_on_the_results": {"notes": ["Under pressure the cell's shape doesn't follow smoothly, so the numbers that follow may be far off, and don't count as results. With 2% less and more volume (steps of 0.02 in ln V), and the shape and atoms relaxed, in the same magnetic order, the pressure changes by +3.40 and −2.91 GPa, which is a bulk modulus of 158 GPa. Each 1% of volume changes a by −0.04%, b by 0.21% and c by 0.83%. The integral of the spin density's size, which is 0.84 μB per atom, changes by −8.72% when squeezed and by +7.23% when stretched, so d ln m/d ln V is 3.99. The net moment changes by −0.450 and +0.389 μB per formula unit.", "Its elastic constants didn't settle whether the structure is mechanically stable, and these results are for it with its symmetry kept."]}, "run_times": {"this_property": ["r²SCAN relaxation in a fixed cell, 8 runs (12 atoms, 660 k-points, spin-polarised): from 70 s (4 steps) to 2.5 min (5 steps) on 16 vCPUs, summing to 12 min."]}}